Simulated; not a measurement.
{"formula": "Mo2C", "space_group": "Pbcn", "property": "relaxed structure and ground state", "method": {"name": "rVV10", "program": "VASP 6.6.1", "in_general": "The crystal is relaxed with density functional theory in VASP, a plane-wave PAW code, using rVV10, a nonlocal van der Waals functional, with spin. DFT starts from a learned potential's guess (PET-MAD or PET-OMat) where that lies near the starting structure, and from the starting structure too where the guess goes far. A few collinear magnetic orders are tried wherever a moment survives, and the relaxation keeps the starting symmetry unless such an order lowers it. All this is at 0 K, for perfectly ordered crystals, without zero-point energy, spin–orbit coupling or a Hubbard U. VASP gives the energies, forces and stresses, and our own optimiser moves the atoms and the cell, with the stress corrected for the finite cutoff."}, "values": {"volume_Å3_per_atom": 12.79, "density_g_per_cm3": 8.82, "formation_energy_eV_per_atom": -0.061, "band_gap_eV": 0.0, "magnetic_order": "none"}, "structure": {"cell": {"a": 4.785, "b": 6.106, "c": 5.255}, "sites": [["Mo", "8d", 0.2455, 0.1223, 0.08], ["C", "4c", 0, 0.3771, 0.25]], "relaxed_in": "rVV10", "starting_structure": "a calculated one from the Materials Project", "before_relaxation": {"space_group": "Pbcn", "cell": {"a": 4.729, "b": 6.053, "c": 5.21}, "sites": [["Mo", "8d", 0.2455, 0.122, 0.0795], ["C", "4c", 0, 0.3775, 0.25]]}}, "notes_on_the_results": {"notes": ["Relaxed Mo₂C: space group Pbcn, 12 atoms in the primitive cell, 12.79 Å³ per atom, 8.82 g/cm³", "Neighbours: Mo has 3 C (1 at 2.12, 1 at 2.13 and 1 at 2.14 Å) and 12 Mo at 2.91 to 3.06 Å. C has 6 Mo (2 at 2.12, 2 at 2.13 and 2 at 2.14 Å) [CMo₆ octahedron].", "Formation energy: −0.061 eV per atom, from bcc Mo (space group Im-3m) and graphite (space group P6_3/mmc).", "Magnetism: no moments. No lower state came from starting with parallel spins.", "Band gap (rVV10): none, so it is a metal. The density of states at the Fermi level, averaged over about 0.1 eV, is 0.57 per eV per atom."]}, "run_times": {"this_calculation": ["VASP, rVV10 single point, 4 runs (12 atoms): from 65 s (160 k-points, light settings) to 2.6 min (160 k-points, spin-polarised, light settings) on 16 vCPUs, summing to 7.3 min.", "The learned potential PET-OMat, finite-difference Hessian to precondition DFT's relaxation, 2 runs (12 atoms): 8 to 9 s each on 4 vCPUs (Intel Xeon).", "VASP, rVV10 relaxation, 2 runs (12 atoms): 5.9 min (120 k-points, 4 steps) and 6.3 min (300 k-points, 3 steps) on 16 vCPUs (AMD EPYC).", "VASP, rVV10 single point with band energies (12 atoms, 300 k-points, bands at 148 k-points): 4.3 min on 16 vCPUs (AMD EPYC).", "Together these used 6.4 vCPU-hours."]}}